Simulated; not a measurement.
{"formula": "MgHgCd2Se4", "space_group": "I-42m", "property": "point defect", "of": {"defect": "Cd on Mg's site"}, "method": {"name": "r²SCAN+rVV10 supercell at one k-point, searched from several starting structures in PBEsol, corrected for its size, and set against HSE06's band edges", "program": "VASP 6.6.1, with our DFT code for the band edges and the permittivity, and pydefect 0.10.1 for the correction", "known_error": "This sort of defect wasn't checked systematically, but donors' levels deeper than 0.1 eV were 0.4 eV from measured ones on average, and anion vacancies' 0.6 eV; formation energies were 0.5 eV off for Schottky and Frenkel pairs, nearly all in halides, and a like calculation of neutral oxygen vacancies was 0.8 eV off."}, "notes": ["Charges from +2 to −2 were calculated, in a supercell of 48 atoms whose images lie 11.3 Å apart. There, at one k-point, VASP relaxed 14 defect structures with PBEsol, and then, with r²SCAN+rVV10, the best at each charge that the defect held. A relaxation stops, often at its first step in the second functional, once it is predicted to gain under 4 meV more in the first or 8 meV in the second, and that gain is counted. One that runs out of steps may have up to 50 meV left. The size correction (after Kumagai and Oba) uses a static permittivity of 10.7 to 11.7 by axis.", "The remaining notes are on the crystal's structure and ground state.", "Without spin–orbit coupling, a narrow gap in r²SCAN+rVV10 of a compound of Sb, Te, Hg or Tl can be too wide as well as too narrow.", "With spin–orbit coupling a gap in r²SCAN+rVV10 is usually too narrow, so it needn't be nearer the real one than the gap without."], "caution": "Some of these results are doubtful; see the notes after them.", "values": {"host_band_gap_eV": 1.61, "stable_charges": [0], "transition_levels": [], "formation_energy_with_fermi_level_at_valence_band_top_eV": {"+2": 0.25, "+1": 0.3, "0": -0.02}, "formation_energy_with_fermi_level_in_mid_gap_eV": -0.02, "growth_for_these_energies": {"favours_the_defect": "most", "chemical_potentials_from_elements_at_0_K_eV": {"Cd": -0.95, "Mg": -2.44}, "in_equilibrium_with": ["the phases into which the crystal would decompose, in its place", "solid CdSe from the Materials Project", "solid HgSe from the Materials Project"]}}, "structure": {"cell": {"a": 6.058, "c": 12.169}, "sites": [["Mg", "2a", 0, 0, 0], ["Hg", "2b", 0, 0, 0.5], ["Cd", "4d", 0, 0.5, 0.25], ["Se", "8i", 0.2423, 0.2423, 0.1232]], "relaxed_in": "r²SCAN+rVV10", "starting_structure": "a calculated one from the Alexandria database"}, "ground_state": {"method": "r²SCAN+rVV10", "program": "our DFT code", "energy_above_hull_meV_per_atom": 18, "magnetic_order": "none"}, "notes_on_the_results": {"notes": ["Aligned by the mean electrostatic potential, HSE06's valence-band top lies 0.28 eV below r²SCAN+rVV10's, and its conduction-band bottom 0.22 eV above r²SCAN+rVV10's, whose gap is 1.10 eV with the supercell's settings. These values leave out spin–orbit coupling, which narrows the ground state's gap by 0.10 eV. Unless it is said below, a deep level stays put while those edges move, so its depth changes by that edge's shift.", "The defect is neutral at every Fermi level, with no level in the gap. No positive state was found to be stable in the gap (though the crossing (+2/0) lies only 0.13 eV inside the valence band).", "At a charge of 0, it has 4 Se at 2.64 Å, where Mg had 4 Se at 2.56 Å.", "At a charge of +2 it or the atoms near it can rearrange, but the best such structure that was found misses being stable by 0.27 eV where it comes nearest: it has 4 Se at 2.54 to 2.78 Å, where Mg had 4 Se at 2.56 Å, and lies 0.6 Å off the site, and 2 Se atoms have moved 0.9 Å off their sites.", "These energies put the crystal 18 meV per atom above its competing phases, which is within the functional's error, so the chemical potentials are those at which those phases coexist.", "When neutral it costs about nothing, so it mixes freely with the host.", "At a charge of +1, where it isn't stable, the last carriers may be the band's own, which only so small a cell holds near the defect. An electron that might trap itself beside it wasn't sought. Only the nearest neighbours are listed, so longer bonds may be left out."]}, "run_times": {"this_property": ["Our DFT code, r²SCAN single point, 2 runs (8 atoms): 10 s (75 k-points) and 16 s (200 k-points) on 4 vCPUs (Intel Xeon).", "Our DFT code, r²SCAN single point with band energies, 3 runs (8 atoms, 75 k-points): from 11 s (bands at 3 k-points) to 28 s (bands at 49 k-points) on 4 vCPUs (Intel Xeon), summing to 54 s.", "Our DFT code, HSE06 single point (8 atoms, 75 k-points): 32 s on 16 vCPUs (Intel Xeon).", "Our DFT code, r²SCAN DFPT Γ-point phonons, permittivity and Born charges with their ground state (8 atoms, 5×5×5 k-mesh, 10×10×10 k-mesh for the field's response in a reduced basis): 21 min on 16 vCPUs (Intel Xeon).", "pydefect, finite-size charge corrections, 16 runs: 2 to 3 s each on 4 vCPUs (AMD EPYC), summing to 35 s.", "Its runs, timed or not, include those on the perfect crystal, and any on an element, but not those behind its hull of competing phases."]}}